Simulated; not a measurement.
{"formula": "Mg8NiIn2", "space_group": "Immm", "property": "relaxed structure and formation energy", "method": {"name": "r²SCAN", "program": "dft", "known_error": "On alloys and other crystals with few anions or none in our tests, it missed measured formation enthalpies by 0.05 eV per atom and volumes by 1.5% on average. Its competing phases and elements may have used any of our builds. Put on one zero, their energies agreed within 0.13 meV per atom in nine of ten, but about one magnetic run in fifty ended in another state."}, "notes": ["A learned potential took the relaxation's first steps, and DFT finished it. No distortion of lower symmetry was looked for, except any that an order of spins or orbitals brings, so the crystal may be unstable against one.", "The hull is built from a list of measured and predicted phases of these elements, in the same method. Most of those were relaxed by a learned potential and then loosely by DFT, which in a few left the potential's cell as it was.", "In our tests the cohesive energies of 22 transition metals missed by 0.4 eV per atom on average, and a compound carries its elements' errors in proportion.", "The states at the Fermi level are averaged over about 0.1 eV.", "A label such as Mg1 counts that element's sites, in the structure's order.", "The formation energy is relative to hcp Mg, ferromagnetic fcc Ni and tetragonal In.", "Our list of phases has no other structure of this formula, so none was compared."], "structure": {"cell": {"a": 4.84, "b": 6.643, "c": 14.352}, "sites": [["Mg", "4g", 0, 0.229, 0], ["Mg", "4i", 0, 0, 0.1832], ["Mg", "8l", 0, 0.2441, 0.3703], ["Ni", "2b", 0, 0.5, 0.5], ["In", "4j", 0.5, 0, 0.3197]], "relaxed_in": "r²SCAN", "before_relaxation": {"source": "a calculated one from the Alexandria database", "space_group": "Immm", "cell": {"a": 4.947, "b": 6.539, "c": 14.631}, "sites": [["Mg", "4g", 0, 0.2322, 0], ["Mg", "4i", 0, 0, 0.1842], ["Mg", "8l", 0, 0.2423, 0.372], ["Ni", "2b", 0, 0.5, 0.5], ["In", "4j", 0.5, 0, 0.3178]]}}, "values": {"formation_energy_eV_per_atom": -0.09, "energy_above_hull_meV_per_atom": 24, "cohesive_energy_eV_per_atom": 2.19, "band_gap_eV": 0.0, "states_at_fermi_level_per_eV_per_atom": 0.37, "unenhanced_sommerfeld_coefficient_mJ_per_K2_per_mol_of_atoms": 0.86, "density_g_per_cm3": 3.47, "volume_Å3_per_atom": 20.97, "magnetic_order": "none", "dimensions_of_bonding": 3, "is_polar": false, "nearest_neighbours_Å": {"Mg–Ni": 2.52, "Mg–In": 3.0, "Mg–Mg": 3.04}, "neighbours": {"Mg1": "2 Ni at 2.86 Å, 8 Mg (3 at 3.04, 4 at 3.06 and 1 at 3.60 Å) and 2 In at 3.15 Å", "Mg2": "8 Mg (2 at 3.04, 4 at 3.06 and 2 at 3.14 Å) and 4 In (2 at 3.11 and 2 at 3.32 Å)", "Mg3": "1 Ni at 2.52 Å, 3 In (2 at 3.00 and 1 at 3.21 Å) and 6 Mg (4 at 3.06, 1 at 3.14 and 1 at 3.24 Å)", "Ni": "8 Mg (4 at 2.52 and 4 at 2.86 Å) [distorted cube]", "In": "12 Mg at 3.00 to 3.32 Å [anticuboctahedron]"}, "lowest_mixture_of_other_formulas": [{"formula": "Mg3In", "space_group": "Pm-3m", "share_of_atoms": 0.727, "formation_energy_eV_per_atom": -0.111, "structure_is_from": "the Materials Project"}, {"formula": "Mg2Ni", "space_group": "P6_222", "share_of_atoms": 0.273, "formation_energy_eV_per_atom": -0.123, "structure_is_from": "the Materials Project"}], "energy_above_that_mixture_meV_per_atom": 24}, "notes_on_the_results": {"notes": ["The relaxed crystal is itself among the listed phases, one from Alexandria.", "No moments survive from a start with parallel spins."]}, "run_times": {"relaxation_and_ground_state": ["The learned potential PET-OMat, first guess at the structure, which DFT may not use (11 atoms): 8 s on 4 vCPUs (Intel Xeon).", "r²SCAN single point, 3 runs (11 atoms): from 11 s (144 k-points, light settings) to 20 s (48 k-points, spin-polarised) on 4 vCPUs (AMD EPYC), summing to 49 s.", "r²SCAN single point (11 atoms, 432 k-points): 9 s on 16 vCPUs (AMD EPYC).", "r²SCAN relaxation, 2 runs (11 atoms): 9 s (160 k-points, 4 steps) and 14 s (432 k-points, 5 steps) on 16 vCPUs (AMD EPYC).", "r²SCAN single point with band energies (11 atoms, 192 k-points, bands at 175 k-points): 13 s on 16 vCPUs (AMD EPYC).", "Together these used 16 vCPU-minutes."]}}